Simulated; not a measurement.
{"formula": "ZrSeSBr2", "space_group": "P-1", "property": "band gap", "method": {"name": "HSE06, without phonons or spin–orbit coupling, but for the values that name the coupling", "program": "dft", "known_error": "In our tests on 150 semiconductors to which it gave 1 to 4 eV, HSE06 missed the measured gap by 0.3 eV on average, and was up to about 1 eV too narrow in ionic ones."}, "notes": ["HSE06's band edges were sought on its k-mesh, at points where the ground state's bands lie at or near their edges, and where its own levels pointed to a narrower gap. So a place that symmetry doesn't fix is usually taken from those bands, and is only rough.", "Coordinates of k are in the reciprocal axes of the conventional cell."], "structure": {"cell": {"a": 6.764, "b": 6.998, "c": 7.371, "alpha": 67.93, "beta": 66.68, "gamma": 61.13}, "sites": [["Zr", "2i", 0.1387, 0.2187, 0.0009], ["Se", "2i", 0.0739, 0.5824, 0.6713], ["S", "2i", 0.2353, 0.4738, 0.1041], ["Br", "2i", 0.1897, 0.9766, 0.7596], ["Br", "2i", 0.3978, 0.8549, 0.24]], "relaxed_in": "r²SCAN+rVV10", "starting_structure": "a calculated one from the Open Quantum Materials Database"}, "values": {"band_gap_eV": 2.13, "gap_type": "indirect", "valence_top_at": "near k = (0.46, 0.09, 0.58)", "conduction_bottom_at": "Γ", "least_direct_gap_eV": 2.28, "least_direct_gap_at": "near k = (0.39, 0.16, −0.33)", "band_gap_with_spin_orbit_eV": 2.12}, "ground_state": {"method": "r²SCAN+rVV10", "program": "dft", "energy_above_hull_meV_per_atom": 11, "band_gap_eV": 1.54, "magnetic_order": "none"}, "notes_on_the_results": {"notes": ["The gap with spin–orbit coupling is HSE06's, less the 0.01 eV that the coupling takes from the gap in r²SCAN on this structure."]}, "run_times": {"this_property": ["HSE06 single point with band energies (10 atoms, 48 k-points, bands at 6 k-points): 17 s on 16 vCPUs (AMD EPYC).", "r²SCAN single point (10 atoms, 48 k-points): 12 s on 4 vCPUs (AMD EPYC).", "r²SCAN single point (10 atoms, 168 k-points): 8 s on 16 vCPUs (AMD EPYC).", "r²SCAN single point with band energies (10 atoms, 48 k-points, bands at 125 k-points): 5 s on 16 vCPUs (AMD EPYC).", "r²SCAN single point with band energies, 2 runs (10 atoms, 48 k-points): 16 s (bands at 30 k-points) and 17 s (bands at 45 k-points) on 4 vCPUs (AMD EPYC).", "r²SCAN+SOC single point with band energies (10 atoms, 48 k-points, with a search for the band edges over many further k-points): 16 s on 16 vCPUs (AMD EPYC).", "Together these used 15 vCPU-minutes.", "Of these, the runs added for a study of the band edges with spin–orbit coupling (methods run: r²SCAN, r²SCAN+SOC) used 11 vCPU-minutes.", "A calculation may also rest on runs that weren't added for it."]}}